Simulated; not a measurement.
{"formula": "C14H19BF2O3", "space_group": "P-1", "property": "spin–orbit splittings at the band edges", "method": {"name": "r²SCAN with spin–orbit coupling", "program": "dft", "known_error": "In our tests on 11 semiconductors with no atom heavier than tellurium, r²SCAN's split-off energies were typically 5% under the measured ones (in Carrier and Wei, arXiv:cond-mat/0403409), while its gaps are usually too narrow, and its spin splittings have had only one test against measurement (Sakano et al., arXiv:1205.3005)."}, "notes": ["The bands, and so the gap, were made self-consistent with spin–orbit coupling, with no atom moved.", "The crystal has an inversion, which with time reversal keeps every level twofold, so no band's spins are split.", "Coordinates of k are in the reciprocal axes of the conventional cell.", "The remaining notes are on the crystal's structure and ground state.", "In a crystal of molecules, the gap in r²SCAN+rVV10 was typically 35 to 45% narrower than by G₀W₀ in our tests."], "structure": {"cell": {"a": 7.007, "b": 7.671, "c": 11.767, "alpha": 90.1, "beta": 84.04, "gamma": 84.01}, "sites": [["C", "2i", 0.0233, 0.3632, 0.2203], ["C", "2i", 0.0264, 0.7575, 0.5797], ["C", "2i", 0.0439, 0.5948, 0.6555], ["C", "2i", 0.0565, 0.7575, 0.8425], ["C", "2i", 0.1504, 0.4671, 0.1576], ["C", "2i", 0.1876, 0.9692, 0.699], ["C", "2i", 0.1895, 0.875, 0.5843], ["C", "2i", 0.23, 0.8449, 0.798], ["C", "2i", 0.2491, 0.4991, 0.6386], ["C", "2i", 0.3198, 0.7209, 0.1387], ["C", "2i", 0.3815, 0.8494, 0.2201], ["C", "2i", 0.3842, 0.7653, 0.5567], ["C", "2i", 0.4046, 0.7082, 0.7643], ["C", "2i", 0.4062, 0.6223, 0.6463], ["H", "2i", 0.0544, 0.4943, 0.3723], ["H", "2i", 0.0275, 0.7137, 0.4908], ["H", "2i", 0.1141, 0.1677, 0.3968], ["H", "2i", 0.0515, 0.0512, 0.7213], ["H", "2i", 0.173, 0.9754, 0.5191], ["H", "2i", 0.2575, 0.9281, 0.265], ["H", "2i", 0.2611, 0.3944, 0.7011], ["H", "2i", 0.2308, 0.7838, 0.0766], ["H", "2i", 0.2709, 0.4374, 0.5534], ["H", "2i", 0.2629, 0.9233, 0.8697], ["H", "2i", 0.2997, 0.0586, 0.6908], ["H", "2i", 0.4124, 0.6087, 0.8308], ["H", "2i", 0.3923, 0.7058, 0.4715], ["H", "2i", 0.4657, 0.7817, 0.2827], ["H", "2i", 0.4703, 0.9365, 0.1709], ["H", "2i", 0.4423, 0.6413, 0.0936], ["H", "2i", 0.4531, 0.455, 0.372], ["H", "2i", 0.4654, 0.2239, 0.2357], ["H", "2i", 0.5018, 0.8495, 0.5558], ["B", "2i", 0.1898, 0.2622, 0.0005], ["O", "2i", -0.0073, 0.7977, 0.9487], ["O", "2i", 0.2019, 0.6047, 0.2073], ["O", "2i", 0.2131, 0.4375, 0.0516], ["F", "2i", 0.1826, 0.283, 0.885], ["F", "2i", 0.3432, 0.145, 0.0246]], "relaxed_in": "r²SCAN+rVV10", "starting_structure": "a measured one from the Crystallography Open Database"}, "values": {"r²SCAN_gap_without_the_coupling_eV": 3.6, "r²SCAN_gap_with_the_coupling_eV": 3.6, "valence_top_at": "near k = (0, 0.33, 0.21)", "conduction_bottom_at": "near k = (0, 0, 0.25)", "valence_spin_splitting_meV": 0, "valence_spin_splitting_coefficient_α_eV_Å": 0, "conduction_spin_splitting_meV": 0, "conduction_spin_splitting_coefficient_α_eV_Å": 0}, "ground_state": {"method": "r²SCAN+rVV10", "program": "dft", "energy_above_hull_meV_per_atom": 107, "magnetic_order": "none"}, "notes_on_the_results": {"notes": ["Without the coupling, neither edge is a threefold level that lies clear of the other bands, so no split-off energy is given.", "The remaining notes are on the crystal's structure and ground state.", "Its volume ends 8% smaller than in the measured structure from which it began. The calculation leaves out thermal and zero-point expansion."]}, "run_times": {"this_property": ["r²SCAN single point, 2 runs (78 atoms): 11 s (18 k-points) and 14 s (72 k-points) on 16 vCPUs.", "r²SCAN single point with band energies, 2 runs (78 atoms, 18 k-points): 24 s (bands at 61 k-points) and 37 s (bands at 95 k-points) on 16 vCPUs (AMD EPYC).", "r²SCAN+SOC single point with band energies (78 atoms, 18 k-points, with a search for the band edges over many further k-points): 48 s on 16 vCPUs (Intel Xeon).", "Together these used 36 vCPU-minutes."]}}